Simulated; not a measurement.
{"formula": "Na2MgScF7", "space_group": "Imma", "property": "band gap", "method": {"name": "HSE06, without phonons or spin–orbit coupling, but for the values that name the coupling", "program": "dft"}, "notes": ["Coordinates of k are in the reciprocal axes of the conventional cell."], "structure": {"cell": {"a": 7.294, "b": 10.395, "c": 7.505}, "sites": [["Na", "4a", 0, 0, 0], ["Na", "4c", 0.25, 0.25, 0.25], ["Mg", "4d", 0.25, 0.25, 0.75], ["Sc", "4b", 0, 0, 0.5], ["F", "4e", 0, 0.25, 0.8245], ["F", "8h", 0, 0.0963, 0.2638], ["F", "16j", 0.2079, 0.1182, 0.5645]], "relaxed_in": "r²SCAN", "starting_structure": "a calculated one from the Materials Project"}, "values": {"band_gap_eV": 8.67, "gap_type": "indirect", "valence_top_at": "zone-boundary point k = (0, 1, 0)", "conduction_bottom_at": "Γ", "least_direct_gap_eV": 8.79, "least_direct_gap_at": "Γ", "band_gap_with_spin_orbit_eV": 8.66}, "ground_state": {"method": "r²SCAN", "program": "dft", "energy_above_hull_meV_per_atom": 10, "band_gap_eV": 7.09, "magnetic_order": "none"}, "notes_on_the_results": {"notes": ["The gap with spin–orbit coupling is HSE06's, less the 0.01 eV that the coupling takes from the gap in r²SCAN on this structure."], "on_the_method": {"known_error": "In our tests on 19 halides to which it gave over 6 eV, HSE06 was 2 eV narrower than the measured gap on average."}}, "run_times": {"this_property": ["HSE06 single point with band energies (22 atoms, 3×3×3 k-mesh, bands at 5 k-points): 17 s on 16 vCPUs (AMD EPYC).", "r²SCAN+SOC single point with band energies (22 atoms, 45 k-points, with a search for the band edges over many further k-points): 19 s on 16 vCPUs (AMD EPYC).", "Together these used 9.6 vCPU-minutes.", "Of these, the runs added for a study of the band edges with spin–orbit coupling (methods run: r²SCAN+SOC) used 5.1 vCPU-minutes.", "A calculation may also rest on runs that weren't added for it."]}}